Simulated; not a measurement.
{"formula": "CaNiAs2", "space_group": "I4/mmm", "property": "plasma frequency and Fermi velocity", "method": {"name": "r²SCAN", "program": "The DFT code and BoltzTraP2 26.3.1", "known_error": "In our tests on 28 metals, its plasma frequencies missed the measured ones by 13% in the median and were mostly too high, most of all in the magnets Fe and FeSn, at 1.7 and 2.6 times the measured."}, "caution": "Some of these results are doubtful; see the notes after them.", "structure": {"cell": {"a": 3.958, "c": 19.578}, "sites": [["Ca", "4e", 0, 0, 0.118], ["Ni", "4d", 0, 0.5, 0.25], ["As", "4c", 0, 0.5, 0], ["As", "4e", 0, 0, 0.313]], "relaxed_in": "r²SCAN", "starting_structure": "a calculated one from the Alexandria database"}, "values": {"plasma_frequency_eV": null, "rms_fermi_velocity_1e5_m_per_s": null, "resistivity_times_mean_free_path_1e-16_ohm_m2": null}, "ground_state": {"method": "r²SCAN", "program": "dft", "energy_above_hull_meV_per_atom": 49, "magnetic_order": "none"}, "notes_on_the_results": {"notes": ["The sums over the Fermi surface are at 300 K, without spin–orbit coupling. The plasma frequency is Drude's, unscreened. All electrons are taken to have one mean free path λ, which isn't calculated. Correlations that make electrons heavier are left out. The figures below failed a check, so they are only a guide, and aren't given as values.", "The plasma frequency is 5.55 eV in the ab plane and 1.55 along c, with a root mean square of 4.62. The root-mean-square velocity is 5.49 × 10⁵ m/s. On their own k-mesh, these sums have 0.52 states per eV and atom at the Fermi level.", "The resistivity times λ is 10.5 × 10⁻¹⁶ Ω m² in the ab plane and 68.7 along c, with a harmonic mean of 14.6.", "These figures fail our check of the slopes at some points, where the interpolated ones are about 7% too shallow.", "The remaining notes are on the crystal's structure and ground state.", "Another structure of this formula, one from Alexandria in space group Cmcm, lies 11 meV per atom below the crystal."]}, "run_times": {"this_property": ["r²SCAN single point with band energies, 2 runs (8 atoms, 288 k-points): 19 s (bands at 65 k-points) and 27 s (bands at 157 k-points) on 4 vCPUs (Intel Xeon).", "r²SCAN single point with band energies, 23 runs (8 atoms, 288 k-points): from 10 s (bands at 335 k-points) to 65 s (bands at 1,666 k-points) on 16 vCPUs, summing to 11 min.", "BoltzTraP2, band interpolation and Boltzmann transport, 5 runs (8 atoms, 5 bands): from 4 s (65 irreducible k-points) to 39 s (2,299 irreducible k-points) on 4 vCPUs (AMD EPYC), summing to 63 s.", "BoltzTraP2, band interpolation and Boltzmann transport, 2 runs (8 atoms, 5 bands): 4.3 min (6,664 irreducible k-points) and 23 min (16,909 irreducible k-points) on 32 vCPUs.", "Together these used 18 vCPU-hours."]}}